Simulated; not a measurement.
{"material": "perovskite SrTiO₃ with 1 In for Ti and 1 Ta for Ti in 8 formula units, in the lowest arrangement found, stress-free", "wanted": "its permittivity, soft modes and gap, as a capacitor's dielectric", "series": ["perovskite SrTiO₃ with 1 M for Ti and 1 Ta for Ti in 8 formula units, in the lowest arrangement found, stress-free: M changes", "perovskite SrTiO₃ with 1 In for Ti and 1 M for Ti in 8 formula units, in the lowest arrangement found, stress-free: M changes", "perovskite SrTiO₃ with 1 In for Ti in 8 formula units, made neutral, in the lowest arrangement found, stress-free: what makes it neutral changes", "perovskite SrTiO₃ with n times 1 In for Ti and 1 Ta for Ti, in the lowest arrangement found, stress-free: the share changes", "perovskite ATiO₃ with 1 In for Ti and 1 Ta for Ti in 8 formula units, in the lowest arrangement found, stress-free: A changes", "perovskite SrMO₃ with 1 In for M and 1 Ta for M in 8 formula units, in the lowest arrangement found, stress-free: M changes"], "method": "Plane-wave PAW DFT in VASP 6.6.1 (a patched build, r10), at 0 K and without spin, in a neutral periodic cell, Sr₈Ti₆InTaO₂₄. It has a cutoff of 600 eV, mostly the GW potentials, a correction for Pulay stress, and 8 k-points, moved a quarter of a step off Γ. The learned potential PET-MAD relaxed all 3 distinct arrangements of the added and missing atoms. It then searched for distortions from 40 shaken starts, and PBEsol relaxed its lowest 3 minima and went on from the lowest. As the cell repeats, its added Ta and In atoms form endless rows of sites under 4 Å apart. Each functional relaxed the atoms and the lattice itself, and went on downhill wherever a vibration at Γ was unstable, alone or with a strain, whose stiffness was taken from the learned potential. So only distortions with this cell's period were tried. Force constants are by central differences: along all 117 directions in PBEsol, and along the soft and polar ones (19 in r²SCAN+rVV10 and 23 in the LDA) in the others, with PBEsol's between the rest. Optical permittivities and Born charges are by perturbation theory, which VASP doesn't have for meta-GGAs. So each permittivity that is labelled r²SCAN+rVV10 has that functional's structure and forces, but PBEsol's optical part and Born charges on that structure. For fields of 1 MV/cm, the atoms are relaxed at fixed strain under the field's forces on their zero-field Born charges, with the symmetry that the field leaves. Gaps are on a finer mesh through Γ. A hybrid's is for the r²SCAN+rVV10 structure, as PBEsol's gap there plus the hybrid's change from it on a coarse mesh. The dielectric-dependent hybrid is PBE0 with its share of exact exchange set to 1 over PBEsol's mean optical permittivity there.", "definitions": "Permittivities are relative and at fixed strain, for one domain with classical ions at 0 K, and have no part from moving walls, hopping defects or carriers. a, b and c are the conventional axes of the ideal perovskite structure, as this cell deforms them. Where it shears them, values along a, b and c are along the three perpendicular directions that lie nearest to them. A mean is a third of the trace. A numerical range is for every force constant being 0.1 eV/Å² stiffer or softer, and a permittivity is given as over a value where a direction that carries a dipole is too flat to resolve. The permittivity between two fields is the change in electric displacement over the change in field, each applied to the relaxed cell. An axis's soft mode is the lowest transverse vibration that gives at least a tenth of the ions' permittivity along it, or else the one that gives most. Where several give about a tenth, a slight change in the forces can change which that is. A negative frequency is an imaginary one. A polar distortion is one that allows a polarisation which the ions on their ideal sites wouldn't, and may be only a dopant's off-centring. Shifts are from the nearest ideal sites, less the anions' mean shift. Their polarisation has no part from the electrons, and includes that of the atoms that move around a dopant or vacancy, which isn't ferroelectricity. Space groups hold within 0.012 Å, and coordinations are Hoppe's effective ones. A cell's framework is the bonds of the cations on Ti's sites, up to 1.3 times each one's mean length. The cell counts as its phase while it keeps most of the ideal framework's bonds, gains few others, and keeps roughly its shape, so it may be tilted, distorted, or rebuilt around a dopant.", "known_errors": ["Against measurements, where the first method is judged by marks that were set beforehand. In these checks alone, a cell with any polar distortion counts as having a 1/ε of 0, since none of the measured crystals is ferroelectric.", "1/ε of titanates and KTaO₃ at room temperature, in r²SCAN+rVV10, PBEsol and the LDA: 5 values are off by a mean 46%, 61% and 32%, or with signs −43%, −61% and −12% (mark 20%). That misses. Scored again afterwards, with each polar cell's own permittivity: 5 values are off by a mean 36%, 42% and 32%, or with signs −33%, −41% and −12%.", "1/ε of rutile, titanates and BaZrO₃ under 50 K, in r²SCAN+rVV10, PBEsol and the LDA: 6 values are off by a mean 32%, 49% and 31%, or with signs −27%, −49% and −2.7% (mark 20%). That misses.", "1/ε between undoped oxides or their axes, in r²SCAN+rVV10, PBEsol and the LDA: 20 changes are off by 23%, 24% and 26% of their mean size (mark 50%); the sign is right in 20, 20 and 20 of 20 (mark 80%). That passes. Scored again afterwards, with each polar cell's own permittivity: 20 changes are off by 24%, 26% and 26% of their mean size; the sign is right in 20, 19 and 20 of 20.", "1/ε with doping or alloying, in rutile, perovskites and MgO, where Al in rutile has only a sign, in r²SCAN+rVV10, PBEsol and the LDA: 7 changes are off by 132%, 122% and 136% of their mean size (mark 50%); the sign is right in 8, 5 and 7 of 10 (mark 80%). That misses. Scored again afterwards, with each polar cell's own permittivity: 7 changes are off by 62%, 72% and 63% of their mean size; the sign is right in 8, 6 and 7 of 10.", "Whether a crystal, alloy or strained film is ferroelectric when cold, in r²SCAN+rVV10, PBEsol and the LDA: it's right in 17, 15 and 17 of 19 (mark 80%). That passes.", "SrTiO₃'s permittivity between ±1 MV/cm at room temperature, from a fit that is probably extrapolated, and which of two directions in rutile a field lowers more, in r²SCAN+rVV10, PBEsol and the LDA: 1 value is off by 39%, 54% and 17%, or with signs 39%, 54% and 17% (mark 30%); the sign is right in 1, 1 and 1 of 1 (mark 100%). That misses.", "Undoped oxides' soft modes at room temperature, in r²SCAN+rVV10, PBEsol and the LDA: 11 values are off by a mean 17%, 27% and 15%, or with signs −14%, −27% and −9% (mark 15%). That misses.", "Undoped oxides' lattice constants at room temperature, in r²SCAN+rVV10, PBEsol and the LDA: 12 values are off by a mean 0.2%, 0.3% and 1.2%, or with signs −0.2%, −0.3% and −1.2% (mark 0.5%). That passes.", "Undoped oxides' optical permittivity, which for the first method is PBEsol's on its structure, in r²SCAN+rVV10, PBEsol and the LDA: 7 values are off by a mean 15%, 16% and 15%, or with signs 15%, 16% and 15% (mark 10%). That misses.", "Undoped oxides' gaps, mostly optical ones, in HSE06, the dielectric-dependent hybrid, r²SCAN+rVV10, PBEsol and the LDA: 18 values are off by a mean 8%, 6%, 29%, 42% and 40%, or with signs −2.6%, 3.0%, −29%, −42% and −40% (mark 10%); 11 changes are off by 38%, 20%, 38%, 48% and 43% of their mean size (mark 50%); the sign is right in 10, 11, 10, 9 and 10 of 11 (mark 80%). That passes.", "Undoped SrTiO₃ is slightly ferroelectric here in r²SCAN+rVV10 and PBEsol, but not in the LDA, so a change that undoes this can raise its permittivity. The real crystal isn't polar even when cold, because of its ions' quantum motion, which is left out here.", "A ferroelectric cell's permittivity is that of one frozen domain. So a dopant or strain that makes it more polar can lower it here, and yet raise it at room temperature, by bringing the Curie point nearer. No such permittivity has a check against measurements.", "A finer k-mesh moved a soft mode's force constant by up to 0.1 eV/Å² in rutile, anatase and SrTiO₃, which is about 3% of a permittivity of 100, and 30% of one of 1,000. Equivalent axes can differ by as much. Four cases were repeated whole on finer meshes, which moved their gaps by under 1%.", "In the first 63 repeats in Quantum ESPRESSO, with other potentials, PBEsol's 1/ε differed by a median 3%. Soft crystals differed more: KTaO₃'s permittivity was about 330 here and 2,500 there, and BaO's 109 and 75.", "A doped cell is one arrangement, and not an average over them. So the arrangement, and the cell's shape, can decide the sign of a change, and of a trend with the share.", "The learned potential slightly favours polar forms. Of the first 135 cells that were searched again from another seed, two ended lower, by 1 and 4 meV per formula unit. "], "doubts": ["Some of these results are doubtful; see the notes after them."], "static_permittivity_along_a_b_c": {"r²SCAN+rVV10": [253, 60.2, 207], "PBEsol": [224, 56.0, 187], "LDA": [560, 77.4, 560]}, "mean_static_permittivity": {"r²SCAN+rVV10": 173, "PBEsol": 156}, "principal_static_permittivities": {"r²SCAN+rVV10": [58.3, 180, 281], "PBEsol": [55.3, 147, 265], "LDA": [77.3, 232, 890]}, "optical_permittivity_along_a_b_c": {"PBEsol on the r²SCAN+rVV10 structure": [5.66, 5.45, 5.65], "PBEsol": [5.64, 5.42, 5.62], "LDA": [5.75, 5.59, 5.75]}, "along a (the most polarisable axis in PBEsol)": {"static_permittivity's_numerical_range": {"r²SCAN+rVV10": [215, 378], "PBEsol": [184, "no upper bound"], "LDA": [370, "no upper bound"]}, "permittivity_between_fields_of_±1_MV_per_cm": {"r²SCAN+rVV10": 163, "PBEsol": 182, "LDA": 150}, "polarisation_gained_in_each_field_uC_per_cm2": {"r²SCAN+rVV10": [18.84, 9.79], "PBEsol": [22.5, 9.51], "LDA": [12.71, 13.69]}, "energy_stored_in_each_field_J_per_cm3": {"r²SCAN+rVV10": [3.9, 3.88], "PBEsol": [3.8, 3.9], "LDA": [4.61, 4.72]}}, "soft_mode_along_a_b_c_per_cm": {"r²SCAN+rVV10": [43, 143, 43], "PBEsol": [36, 139, 36], "LDA": [32, 144, 32]}, "its_share_of_the_ions'_permittivity": {"r²SCAN+rVV10": [0.16, 0.1, 0.13], "PBEsol": [0.21, 0.12, 0.19], "LDA": [0.58, 0.21, 0.58]}, "the_cell's_lowest_and_highest_optical_vibration_per_cm": {"PBEsol": [36, 840]}, "gap_eV": {"r²SCAN+rVV10": 2.37, "PBEsol": 2.03, "LDA": 1.92, "HSE06": 3.5, "dielectric-dependent hybrid": 3.6}, "dielectric-dependent_hybrid's_share_of_exact_exchange": 0.179, "space_group": {"r²SCAN+rVV10": "P1, with a polar distortion", "PBEsol": "P1, with a polar distortion", "LDA": "Cm, with a polar distortion"}, "a_b_c_A": {"r²SCAN+rVV10": [3.938, 3.947, 3.939], "PBEsol": [3.932, 3.944, 3.934], "LDA": [3.899, 3.893, 3.899]}, "angles_deg": {"r²SCAN+rVV10": [90.1, 90.2, 90.0], "PBEsol": [90.1, 90.2, 89.9], "LDA": [90.1, 90.3, 89.9]}, "volume_per_formula_unit_A3": {"r²SCAN+rVV10": 61.21, "PBEsol": 61.01, "LDA": 59.18}, "mean_polar_shift_of_Ti_along_a_b_c_A": {"r²SCAN+rVV10": [-0.022, 0.102, -0.028], "PBEsol": [-0.031, 0.11, -0.038], "LDA": [0.004, 0.078, -0.004]}, "polarisation_of_the_ions'_shifts_by_formal_charges_uC_per_cm2": {"r²SCAN+rVV10": 12.4, "PBEsol": 14.4}, "mean_angle_at_the_anions_that_join_octahedra_deg": {"r²SCAN+rVV10": 167.3, "PBEsol": 166.0, "LDA": 166.5}, "what_explains_them_in_r²SCAN+rVV10": {"by_element": {"Sr": {"mean_bond_A": 2.721, "shortest_bond_A": 2.485, "coordination": 10.5, "largest_shift_A": 0.16, "mean_PBEsol_born_charge_along_a_b_c_e": [2.56, 2.53, 2.56]}, "Ti": {"mean_bond_A": 1.95, "shortest_bond_A": 1.842, "coordination": 5.7, "largest_shift_A": 0.13, "mean_PBEsol_born_charge_along_a_b_c_e": [6.64, 6.35, 6.61]}, "Ta": {"mean_bond_A": 1.973, "shortest_bond_A": 1.925, "coordination": 5.9, "largest_shift_A": 0.02, "mean_PBEsol_born_charge_along_a_b_c_e": [7.95, 6.4, 7.96]}, "In": {"mean_bond_A": 2.105, "shortest_bond_A": 2.097, "coordination": 6.0, "largest_shift_A": 0.02, "mean_PBEsol_born_charge_along_a_b_c_e": [4.11, 3.96, 4.11]}, "O": {"largest_shift_A": 0.43, "mean_PBEsol_born_charge_along_a_b_c_e": [-3.02, -2.86, -3.01]}}, "framework's_bonds": {"ideal": 48, "lost": 0, "new": 0}, "valence_edge": {"over_the_mean_potential_at_the_oxygen_cores_eV": 122.21, "elements'_shares": {"O": 0.97}}, "conduction_edge": {"over_the_mean_potential_at_the_oxygen_cores_eV": 124.59, "elements'_shares": {"Ti": 0.82, "Ta": 0.13}}}, "changes": {"from": "perovskite SrTiO₃, stress-free", "1000 over the mean static permittivity": {"r²SCAN+rVV10": 4.3, "PBEsol": 3.3, "LDA": 1.0, "methods_agree_on_the_sign": "yes"}, "the permittivity between fields of ±1 MV/cm along the most polarisable axis": {"r²SCAN+rVV10": -76.0, "PBEsol": -85.0, "LDA": -45.0, "methods_agree_on_the_sign": "yes"}, "the gap, in eV": {"r²SCAN+rVV10": -0.01, "PBEsol": -0.09, "LDA": -0.06, "HSE06": 0.01, "dielectric-dependent hybrid": 0.18, "methods_agree_on_the_sign": "no"}}, "r²SCAN+rVV10_structure": {"cell_A": [[7.876, 0.003, -0.014], [0.003, 7.893, -0.005], [-0.014, -0.005, 7.878]], "fractional_positions": {"Sr": "0.9889 0.0020 0.0102; 0.9958 0.9991 0.4932; 0.9910 0.5069 0.0060; 0.9937 0.5078 0.4948; 0.5047 0.9995 0.0026; 0.5060 0.9980 0.4919; 0.5027 0.5091 0.0031; 0.5092 0.5110 0.4887", "Ti": "0.2459 0.2597 0.2511; 0.2486 0.7623 0.2476; 0.7453 0.2554 0.2457; 0.7473 0.2595 0.7451; 0.7490 0.7563 0.2478; 0.7524 0.7625 0.7476", "Ta": "0.2496 0.2487 0.7495", "In": "0.2489 0.7484 0.7509", "O": "0.2541 0.2831 0.0018; 0.0018 0.2402 0.2501; 0.2574 0.9984 0.2152; 0.2485 0.2101 0.4998; 0.9997 0.2836 0.7504; 0.2132 0.0090 0.7891; 0.2484 0.7060 0.0151; 0.9983 0.7553 0.2519; 0.2443 0.4905 0.2852; 0.2521 0.7824 0.4863; 0.9854 0.7058 0.7485; 0.2898 0.4865 0.7133; 0.7501 0.2401 0.0025; 0.5019 0.2540 0.2533; 0.7445 0.9983 0.2576; 0.7514 0.2541 0.5020; 0.5017 0.2097 0.7513; 0.7861 0.9984 0.7443; 0.7532 0.7551 0.0034; 0.5034 0.7419 0.2478; 0.7571 0.4964 0.2449; 0.7486 0.7424 0.4984; 0.5143 0.7822 0.7544; 0.7156 0.4904 0.7573"}}, "notes_on_the_results": {"doubts": ["In r²SCAN+rVV10, PBEsol and the LDA a vibration that carries a dipole is so soft that the static permittivity along a (the most polarisable axis in PBEsol) is uncertain by more than 20%.", "The functionals end in different space groups, which adds to their differences.", "In r²SCAN+rVV10 and PBEsol a field of 1 MV/cm seems to switch the cell to another polarisation or form, which may even lie slightly lower, so the permittivity between the fields includes that jump, and may not be reversible.", "In r²SCAN+rVV10, PBEsol and the LDA the cell is polar, so its permittivity may be a frozen ferroelectric's, and far from that at room temperature."]}, "run_times": ["a search with the learned potential PET-MAD (40 atoms): 409 s on 16 vCPUs (Intel Xeon).", "PBEsol relaxation in VASP, 5 runs (40 atoms): 525 to 1,274 s each on 32 vCPUs (AMD EPYC).", "PBEsol forces on displaced atoms in VASP, 13 runs (40 atoms): 1,367 to 2,888 s each on 32 vCPUs (AMD EPYC, Intel Xeon).", "r²SCAN+rVV10 relaxation in VASP (40 atoms): 1,837 s on 32 vCPUs (AMD EPYC).", "PBEsol permittivity and Born charges by perturbation theory in VASP, 2 runs (40 atoms): 2,505 to 2,787 s each on 32 vCPUs (AMD EPYC).", "r²SCAN+rVV10 forces on displaced atoms in VASP, 8 runs (40 atoms): 874 to 1,501 s each on 32 vCPUs (AMD EPYC).", "r²SCAN+rVV10 relaxation under constant forces in VASP, 7 runs (40 atoms): 943 to 2,017 s each on 32 vCPUs (AMD EPYC, Intel Xeon).", "r²SCAN+rVV10 levels on a fine mesh in VASP (40 atoms): 912 s on 32 vCPUs (AMD EPYC).", "PBEsol relaxation under constant forces in VASP, 3 runs (40 atoms): 540 to 1,269 s each on 32 vCPUs (AMD EPYC, Intel Xeon).", "PBEsol levels on a fine mesh in VASP, 2 runs (40 atoms): 844 to 846 s each on 32 vCPUs (AMD EPYC).", "LDA relaxation in VASP (40 atoms): 767 s on 32 vCPUs (AMD EPYC).", "LDA forces on displaced atoms in VASP, 3 runs (40 atoms): 742 to 1,442 s each on 32 vCPUs (AMD EPYC, Intel Xeon).", "LDA permittivity and Born charges by perturbation theory in VASP (40 atoms): 5,259 s on 32 vCPUs (AMD EPYC).", "LDA relaxation under constant forces in VASP, 2 runs (40 atoms): 1,093 to 1,171 s each on 32 vCPUs (AMD EPYC).", "LDA levels on a fine mesh in VASP (40 atoms): 680 s on 32 vCPUs (AMD EPYC).", "HSE06 single point in VASP (40 atoms): 2,760 s on 32 vCPUs (AMD EPYC).", "dielectric-dependent hybrid single point in VASP (40 atoms): 1,628 s on 32 vCPUs (AMD EPYC)."]}